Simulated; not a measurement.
{"material": "amorphous Sn₅₄Zn₃₇In₉ oxide", "family": "amorphous oxide semiconductors", "design": {"base": "Sn", "second": "Zn", "second_percent": 37, "third": "In", "third_percent": 9, "fourth": null, "fourth_percent": 0}, "nominal_atomic_percent": {"In": 3.48, "O": 61.32, "Sn": 20.89, "Zn": 14.31}, "method": "One cell of this glass, which learned potentials quenched from the melt and DFT then relaxed. One cell's values scatter about the glass's. Springs kept the hot anions from pairing. So fast a quench leaves more disorder than a real glass has, and the composition may really crystallise or unmix. VASP then calculated the cells in r²SCAN+rVV10 at one k-point, without spin. A cell counts as relaxed if no force is over 0.15 eV/Å. A learned potential proposes how the ions follow a strain or a field, and directions in which it slides are pinned. That can leave one cell's modulus a fifth too high. The moduli are Voigt's averages, an upper bound. Neighbours are counted within 1.32 times the cation's usual distance to its three nearest anions, and their means are over the cations. The mean bond length averages each kind of bond's median. The formation energy is from the elements' crystals and molecules, whose runs had their own cutoff and k-meshes, with no correction. The electrons' responses are plain r²SCAN's. ε∞ is from our DFT code, by perturbation theory on a 3×3×3 mesh, with the cells as VASP had relaxed them. The ions' part of κ is VASP's, with Born charges from a finite field at one k-point. The spectrum is VASP's, of independent electrons on a 3×3×3 mesh, with the empty bands raised by HSE06's shift. Tauc's line is fitted where α is 30,000 to 200,000 per cm, and no gap is given where it ends well below the cells' lowest transitions. The index is at 633 nm, from our DFT code's ε∞, with that spectrum's dispersion.", "check_against_measurements": {"summary": "Against measurements on dense films and bulk glasses of oxides and oxynitrides, this method's mean error, and its root-mean-square error in a change, were: density 1% low and 5% (45 cases); Young's modulus 18% low and 21% (29 cases); index 1% high and 3% (34 cases); dielectric constant κ 3% low and 37% (76 cases); Tauc gap 13% low and 23% (31 cases, and 1 with no value). Over amorphous materials of all sorts, they were 1% high and 2% for 50 bond lengths, and 1% high and 13% for 53 coordination numbers. No formation energy or thermal conductivity was compared. Those cases had ε∞ from VASP's finite field at one k-point, so the index and κ with our DFT code's ε∞ haven't been compared with measurements.", "properties": {"density": {"bar": "met", "least_change_taken_as_resolved": "12%"}, "Young's modulus": {"bar": "missed, with an error in a change of 21% (23% among films), against a bar of 11% and 64% for predicting no change", "least_change_taken_as_resolved": "26%"}, "refractive index": {"bar": "missed, with an error in a change of 4.1% among films, against a bar of 3.5% and 19% for predicting no change", "least_change_taken_as_resolved": "7%"}, "dielectric constant κ": {"bar": "missed, with an error in a change of 37% (45% among films), against a bar of 15% and 90% for predicting no change", "least_change_taken_as_resolved": "57%"}, "mean bond length": {"bar": "missed, with an error in a change of 2.7% among films, against a bar of 2% and 22% for predicting no change", "least_change_taken_as_resolved": "4%"}, "mean coordination number": {"bar": "missed, with an error in a change of 13% (15% among films), against a bar of 10% and 69% for predicting no change", "least_change_taken_as_resolved": "17%"}}}, "atoms_in_the_cell": {"In": 4, "O": 62, "Sn": 21, "Zn": 14}, "density_g_per_cm3": 6.374, "youngs_modulus_gpa": 118.271, "mean_coordination": 5.256, "mean_bond_length_angstrom": 2.044, "formation_energy_ev_per_atom": -1.717, "static_dielectric_constant": 13.803, "refractive_index": 2.141, "bulk_modulus_gpa": 117.962, "shear_modulus_gpa": 44.366, "electronic_dielectric_constant": 4.329, "hse06_gap_between_levels_at_gamma_ev": 1.977, "failures": [], "structure_from_the_learned_potential": {"cubic_cell_side_angstrom": 10.834, "positions_angstrom": {"In": [[1.727, 0.924, 3.49], [0.269, 1.555, 0.377], [9.662, 5.464, 6.373], [1.423, 6.665, 2.721]], "O": [[5.357, 2.917, 1.262], [1.063, 2.805, 4.919], [7.967, 2.729, 1.43], [7.811, 1.097, 9.373], [5.865, 7.966, 4.469], [9.945, 7.202, 7.475], [8.668, 5.837, 9.669], [10.567, 5.493, 4.501], [3.006, 7.351, 3.905], [3.642, 10.394, 8.143], [2.218, 3.383, 8.499], [1.274, 10.675, 9.752], [10.556, 7.825, 3.069], [2.354, 2.091, 0.27], [7.259, 5.381, 1.371], [4.791, 1.861, 9.626], [6.201, 0.27, 4.858], [5.045, 7.624, 1.413], [9.358, 9.585, 8.711], [10.617, 10.496, 1.138], [2.32, 7.425, 0.978], [5.038, 5.464, 5.471], [0.647, 5.918, 9.243], [9.795, 5.158, 2.09], [1.721, 4.585, 2.53], [8.14, 8.344, 10.556], [3.324, 4.728, 10.801], [3.33, 10.057, 0.297], [7.335, 5.431, 3.956], [3.209, 10.774, 4.809], [2.164, 5.237, 6.497], [4.538, 5.008, 2.543], [5.773, 6.157, 10.191], [8.306, 9.716, 5.394], [5.17, 10.006, 2.808], [9.234, 2.836, 4.198], [7.466, 3.642, 9.738], [7.536, 5.011, 6.799], [6.509, 9.97, 7.703], [0.258, 0.059, 4.671], [1.549, 1.151, 7.098], [6.992, 2.271, 6.925], [4.028, 2.516, 6.024], [6.053, 2.936, 4.232], [6.658, 0.011, 0.515], [0.183, 2.048, 2.394], [5.217, 4.348, 8.007], [0.657, 9.439, 7.059], [10.732, 8.086, 0.211], [8.524, 10.531, 2.786], [8.65, 7.139, 5.3], [9.317, 0.977, 6.942], [7.868, 8.026, 2.456], [10.545, 3.708, 0.101], [1.831, 9.761, 2.6], [3.345, 2.079, 3.008], [3.431, 7.326, 9.044], [10.504, 1.891, 9.222], [10.068, 3.789, 7.489], [3.536, 8.351, 6.516], [5.589, 8.968, 9.874], [6.264, 7.192, 7.565]], "Sn": [[6.568, 1.953, 10.77], [6.708, 6.599, 5.642], [2.438, 10.175, 6.511], [1.458, 9.309, 0.648], [2.231, 3.136, 6.485], [3.944, 6.648, 0.038], [0.394, 3.939, 9.103], [9.846, 7.502, 9.414], [8.975, 6.541, 3.352], [7.379, 9.968, 9.565], [3.334, 3.53, 1.64], [7.387, 0.374, 6.418], [6.951, 9.564, 3.708], [8.72, 4.444, 0.44], [5.715, 3.616, 6.144], [4.817, 8.612, 8.091], [3.188, 0.679, 9.806], [6.786, 5.423, 8.705], [0.014, 3.821, 3.385], [10.776, 0.172, 8.177], [6.359, 4.113, 2.667]], "Zn": [[6.862, 7.211, 0.725], [8.547, 2.544, 8.204], [8.806, 1.569, 2.802], [3.525, 9.255, 3.527], [2.148, 6.272, 8.125], [5.123, 9.645, 0.928], [10.228, 1.635, 5.368], [4.725, 1.353, 4.213], [10.47, 9.748, 3.333], [4.031, 3.661, 9.326], [9.627, 8.732, 6.351], [3.359, 6.511, 5.627], [4.8, 6.824, 3.187], [9.094, 9.21, 1.23]]}}, "structure_relaxed_by_dft": {"cubic_cell_side_angstrom": 10.818, "positions_angstrom": {"In": [[1.717, 0.913, 3.474], [0.254, 1.56, 0.384], [9.668, 5.453, 6.354], [1.414, 6.661, 2.723]], "O": [[5.347, 2.92, 1.245], [1.07, 2.805, 4.904], [7.963, 2.721, 1.422], [7.801, 1.087, 9.349], [5.86, 7.957, 4.472], [9.909, 7.181, 7.467], [8.656, 5.825, 9.656], [10.584, 5.508, 4.484], [2.997, 7.335, 3.901], [3.64, 10.382, 8.117], [2.23, 3.346, 8.496], [1.269, 10.642, 9.724], [10.528, 7.832, 3.042], [2.339, 2.09, 0.269], [7.251, 5.376, 1.367], [4.789, 1.848, 9.611], [6.183, 0.273, 4.859], [5.03, 7.609, 1.416], [9.34, 9.569, 8.7], [10.598, 10.485, 1.138], [2.31, 7.416, 0.977], [5.036, 5.452, 5.459], [0.644, 5.912, 9.224], [9.779, 5.157, 2.081], [1.719, 4.58, 2.512], [8.131, 8.316, 10.535], [3.299, 4.719, 10.779], [3.324, 10.056, 0.286], [7.324, 5.426, 3.942], [3.2, 10.755, 4.804], [2.154, 5.218, 6.497], [4.525, 4.993, 2.545], [5.753, 6.125, 10.177], [8.298, 9.701, 5.382], [5.159, 9.995, 2.808], [9.216, 2.871, 4.211], [7.461, 3.628, 9.716], [7.543, 4.998, 6.79], [6.498, 9.946, 7.685], [0.255, 0.075, 4.679], [1.543, 1.141, 7.093], [6.988, 2.271, 6.912], [4.02, 2.511, 6.008], [6.053, 2.926, 4.22], [6.662, 0.006, 0.52], [0.157, 2.044, 2.398], [5.215, 4.337, 7.988], [0.654, 9.4, 7.056], [10.723, 8.074, 0.204], [8.514, 10.524, 2.797], [8.646, 7.127, 5.283], [9.303, 0.973, 6.934], [7.844, 8.024, 2.447], [10.536, 3.71, 0.108], [1.834, 9.746, 2.601], [3.333, 2.076, 3.001], [3.42, 7.335, 9.039], [10.482, 1.891, 9.213], [10.095, 3.776, 7.458], [3.516, 8.322, 6.506], [5.586, 8.947, 9.857], [6.254, 7.177, 7.555]], "Sn": [[6.561, 1.942, 10.747], [6.709, 6.586, 5.636], [2.424, 10.147, 6.496], [1.456, 9.3, 0.655], [2.222, 3.123, 6.48], [3.929, 6.635, 0.041], [0.414, 3.931, 9.095], [9.834, 7.483, 9.401], [8.956, 6.541, 3.336], [7.37, 9.944, 9.552], [3.325, 3.524, 1.632], [7.376, 0.374, 6.41], [6.933, 9.556, 3.703], [8.707, 4.433, 0.434], [5.709, 3.605, 6.127], [4.809, 8.6, 8.072], [3.169, 0.688, 9.772], [6.78, 5.41, 8.689], [0.022, 3.825, 3.38], [10.754, 0.169, 8.165], [6.35, 4.103, 2.656]], "Zn": [[6.839, 7.2, 0.722], [8.545, 2.548, 8.183], [8.808, 1.578, 2.815], [3.524, 9.235, 3.527], [2.144, 6.292, 8.103], [5.105, 9.633, 0.926], [10.218, 1.665, 5.381], [4.71, 1.349, 4.206], [10.398, 9.733, 3.385], [4.039, 3.662, 9.315], [9.618, 8.721, 6.347], [3.35, 6.487, 5.615], [4.799, 6.813, 3.19], [9.088, 9.195, 1.23]]}}, "run_times": ["r²SCAN response to a field in our DFT code, 4 runs (101 to 103 atoms): 28 to 33 s each on one H100."]}